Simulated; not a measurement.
{"property": "core-level binding energies and their shifts (XPS)", "surface": "bare InAs(110)", "species": "What this step leaves on the surface.", "step": "Dissociative adsorption, on bare InAs(110): MoO₂Cl₂ dissociates at its bond to Cl", "equation": "MoO₂Cl₂ → MoO₂Cl* + Cl*", "notation": "A star marks what is bound to the surface.", "molecules": ["MoO₂Cl₂, dichlorodioxomolybdenum"], "structure_from": "r²SCAN+rVV10 in our DFT code relaxed it, after a search with a learned potential. In that functional the step's energy is -1.74 eV, where a negative one is downhill. That doesn't show that the step occurs, and the product may have lower forms.", "series": ["Core levels after a step on several surfaces: MoO₂Cl₂ dissociates at its bond to Cl, changing the surface"], "slab": "The slab was cut from the bulk crystal, with 5 atomic layers and a bare, relaxed back. The lowest 2 are held. Here its cell has 30 In, 30 As, Mo, 2 O and 2 Cl in all, on 1.57 nm², which makes 0.64 of the added species per nm².", "definition": "A binding energy is the energy that takes one electron out of that atom's core shell, with the other electrons relaxed and the nuclei held, as in the main line of an X-ray photoelectron spectrum (XPS). It counts from the clean face's vacuum level, with the substrate's own lines held where they are on the clean face, as spectra are aligned in practice. A measured spectrum counts from the sample's Fermi level, and so lies several eV lower, so it's the distances between the lines here, the substrate's included, that compare with one. A shift is this line less the other, so that a positive one is a higher binding energy. Its initial-state part is the change in the depth of the shell's Kohn–Sham level without a hole, and its final-state part is the rest, which is negative where the hole is better screened. Satellites, multiplets and vibrations are left out.", "method": "Plane-wave PAW DFT in VASP 6.6.1, in r²SCAN, HSE06 and PBEsol, all on that one structure, with a cutoff of 450 eV, real-space projectors, Gaussian smearing of 0.05 eV, a shifted 2×2 mesh, and the Coulomb kernel cut off across the vacuum. The PAW files are In_d, As_GW, Mo_sv, O and Cl_GW. Each energy is the difference of two self-consistent total energies, with and without the hole (ΔSCF). The hole is spherical and has no spin, and the rest of the core is frozen. The runs have no spin. The electron leaves the slab. Our own classical correction turns the thin slab, with a hole in every cell, into a thick solid with one hole. It treats the hole as a charge in a layered dielectric (after Komsa and Pasquarello, Phys. Rev. Lett. 110, 095505, 2013), whose permittivity is the slab's own answer to a field in r²SCAN. With a hole the bands' fillings are held, with few or no empty bands, so VASP's warnings of too few bands and of their order are expected. The energy is minimised until a step gains under 3 meV, or for at most 16 steps (twice, if those still gain over 30), in PBEsol from the ground state's orbitals, and then in each other functional from the last one's. That aims at the state which grows out of the ground state, though where the hole pulls an empty level down, electrons can drift into it. HSE06 took one point of that mesh, plus r²SCAN's change from there to the whole mesh. Charges are Bader's, from critic2, and count the hole's own. They're only a rough guide to a shift, since a hole makes its atom's basin swell, and the border between two atoms of one element moves easily. So a species' gain of Bader electrons overstates what the hole draws from the slab, most of all where its atom is bonded to the surface. A bond here is a distance within about 0.4 Å of the sum of two covalent radii.", "scale": "", "known_errors": "Our lab check was on bare and ended faces of Si, Ge, diamond and SiC, small organic molecules on Si and Ge, and bare III–V faces. r²SCAN missed 31 measured shifts between two lines of one element in one sample by 0.12 eV on average, or 25% of their mean size (HSE06 by 0.12 eV and PBEsol by 0.14 eV), and by 0.6 at most, and had the right sign in 24 of the 25 of 0.2 eV or more. It missed 6 distances between lines of unlike elements by 0.17 eV on average, or 0.06% (HSE06 by 0.16 eV and PBEsol by 0.24 eV), and by 0.3 at most. In a change of those from one species or surface to another it missed by 0.23 eV, or 25% of the changes' mean size. That met our own marks. It had no case like this one, with such a species on this sort of substrate, so these values' errors may be larger. A transition metal's own line in a compound is less sure: r²SCAN missed 6 measured shifts of Ti, Cr, Fe and Co between gases by 0.45 eV on average, or 18% (HSE06 by 0.30 eV). The scale of Mo, In and As is set in a metallic crystal, and carries over to other materials less well. On such scales r²SCAN's binding energies of gases were off from measurements by -0.1 to +0.1 eV for Sn, -1.2 to -0.3 eV for Ti, -1.1 to -0.3 eV for Cr, +0.3 to +0.4 eV for Fe and +0.2 to +0.9 eV for Co (at most 0.3%), and no other element was tested. A distance between such a line and another element's has that error too, and shifts between like compounds should be surer. On the molecules by which we chose the PAW files, r²SCAN's shifts differed on average from those of all-electron PySCF, whose whole core relaxes, by 0.17 eV for Mo (3%; 4 molecules; 0.04 eV in the final-state part alone), 0.09 eV for Cl (3%; 7 molecules; 0.03 eV in the final-state part alone), 0.03 eV for O (2%; 8 molecules; 0.05 eV in the final-state part alone), 0.04 eV for In (2%; 3 molecules; 0.08 eV in the final-state part alone) and 0.07 eV for As (3%; 3 molecules; 0.03 eV in the final-state part alone). In tests on a few insulators and semiconductors, a line moved by 0.03 eV on average and 0.16 at most with the holes twice as far apart, at the same coverage (21 holes, in PBEsol); by 0.03 eV on average and 0.10 at most with a thicker slab (9 holes, in PBEsol); by 0.01 eV on average and 0.08 at most with a finer k-mesh (15 holes, in PBEsol); by 0.03 eV on average and 0.13 at most with a cutoff of 600 eV and exact projectors (9 holes, in r²SCAN). Between our thin slabs of one compound, the distance of the substrate's own lines from each other varies by up to about 0.4 eV (0.7 in SrTiO₃). No shift of a surface species from a free molecule was checked against measurements, and such a one also has the error of the face's vacuum level. The lines are for this coverage, and include the field of the species in the other cells. In three PBEsol tests outside metals, a quarter of the coverage moved a line by 0.14 to 0.37 eV, or 14 to 27% of the species' change to the vacuum level. A line also depends on its structure: bonds 0.02 Å shorter moved one molecule's Hf 4f by 0.22 eV.", "substrate": {"about": "Its own lines are of a hole on one atom near the clean slab's middle, which is only 5 Å under its outermost atoms, moved by their initial-state shifts to the mean of that element's atoms there.", "binding_energy_eV": {"In 3d5/2": {"r²SCAN": 449.02, "HSE06": 448.98, "PBEsol": 448.92}, "As 3d5/2": {"r²SCAN": 45.34, "HSE06": 45.39, "PBEsol": 45.45}}, "electronic_permittivity_in_the_slab's_middle_in_r²SCAN": 12.7, "change_of_the_vacuum_level_from_the_clean_face's_in_r²SCAN_eV": 0.31}, "lines": [{"line": "Mo 3d5/2", "atom": "Mo1", "which_is": "Mo in ClMoO2, bonded to 2 O and Cl, and to As of the surface", "atoms_like_it_with_itself": 1, "bond_lengths_ang": {"O": [1.72, 1.72], "Cl": [2.24], "surface As": [2.45]}, "height_over_the_clean_face's_outermost_heavy_atom_ang": 1.1, "doubt": "Its energy was slow to settle, probably as electrons drifted into a level that the hole pulls down. So every functional's value may include some or all of that transfer, and a measured line may be split, or lie higher. The functionals differ by over 1 eV, which is far more than usual.", "binding_energy_eV": {"r²SCAN": 235.63, "HSE06": 236.29, "PBEsol": 235.18}, "shifts": [{"from": "free MoO2Cl2's Mo bonded to 2 O and 2 Cl", "eV": {"r²SCAN": -3.99, "HSE06": -3.98, "PBEsol": -3.96}, "initial-state_part_in_r²SCAN_eV": -0.53, "final-state_part_in_r²SCAN_eV": -3.46}], "in_r²SCAN": {"bader_charge_without_and_with_the_hole_e": [2.11, 1.68], "species'_gain_of_bader_electrons_with_the_hole": 0.97, "correction_for_the_hole's_images_already_included_eV": 1.84}}, {"line": "Cl 2p3/2", "atom": "Cl2", "which_is": "Cl, bonded to In of the surface", "atoms_like_it_with_itself": 1, "bond_lengths_ang": {"surface In": [2.38]}, "height_over_the_clean_face's_outermost_heavy_atom_ang": 1.6, "binding_energy_eV": {"r²SCAN": 202.46, "HSE06": 202.41, "PBEsol": 202.48}, "shifts": [{"from": "free MoO2Cl2's Cl bonded to Mo", "eV": {"r²SCAN": -4.08, "HSE06": -4.18, "PBEsol": -4.08}, "initial-state_part_in_r²SCAN_eV": -2.24, "final-state_part_in_r²SCAN_eV": -1.84}], "in_r²SCAN": {"bader_charge_without_and_with_the_hole_e": [-0.63, 0.05], "species'_gain_of_bader_electrons_with_the_hole": 0.24, "correction_for_the_hole's_images_already_included_eV": 2.12}}, {"line": "O 1s", "atom": "O3", "which_is": "O in ClMoO2, bonded to Mo, and to In of the surface", "atoms_like_it_with_itself": 2, "bond_lengths_ang": {"Mo": [1.72], "surface In": [2.42]}, "height_over_the_clean_face's_outermost_heavy_atom_ang": 0.8, "doubt": "Its energy was slow to settle, probably as electrons drifted into a level that the hole pulls down. So every functional's value may include some or all of that transfer, and a measured line may be split, or lie higher. ", "binding_energy_eV": {"r²SCAN": 535.74, "HSE06": 535.77, "PBEsol": 535.76}, "shifts": [{"from": "free MoO2Cl2's O bonded to Mo", "eV": {"r²SCAN": -2.65, "HSE06": -2.67, "PBEsol": -2.71}, "initial-state_part_in_r²SCAN_eV": -0.08, "final-state_part_in_r²SCAN_eV": -2.57}], "in_r²SCAN": {"bader_charge_without_and_with_the_hole_e": [-0.92, -0.64], "species'_gain_of_bader_electrons_with_the_hole": 0.6, "correction_for_the_hole's_images_already_included_eV": 1.96}}, {"line": "Cl 2p3/2", "atom": "Cl4", "which_is": "Cl in ClMoO2, bonded to Mo", "atoms_like_it_with_itself": 1, "bond_lengths_ang": {"Mo": [2.24]}, "height_over_the_clean_face's_outermost_heavy_atom_ang": 3.2, "doubt": "Its energy was slow to settle, probably as electrons drifted into a level that the hole pulls down. So every functional's value may include some or all of that transfer, and a measured line may be split, or lie higher. ", "binding_energy_eV": {"r²SCAN": 204.15, "HSE06": 204.2, "PBEsol": 204.08}, "shifts": [{"from": "free MoO2Cl2's Cl bonded to Mo", "eV": {"r²SCAN": -2.4, "HSE06": -2.38, "PBEsol": -2.49}, "initial-state_part_in_r²SCAN_eV": -0.24, "final-state_part_in_r²SCAN_eV": -2.16}], "in_r²SCAN": {"bader_charge_without_and_with_the_hole_e": [-0.46, 0.11], "species'_gain_of_bader_electrons_with_the_hole": 0.55, "correction_for_the_hole's_images_already_included_eV": 2.23}}, {"line": "In 3d5/2", "atom": "In5", "which_is": "surface In bonded to 3 As, and to Cl of the species", "atoms_like_it_with_itself": 1, "bond_lengths_ang": {"As": [2.6, 2.63, 2.82], "species Cl": [2.38]}, "height_over_the_clean_face's_outermost_heavy_atom_ang": -0.3, "binding_energy_eV": {"r²SCAN": 449.2, "HSE06": 449.19, "PBEsol": 449.08}, "shifts": [{"from": "the substrate's own line", "eV": {"r²SCAN": 0.19, "HSE06": 0.21, "PBEsol": 0.16}, "initial-state_part_in_r²SCAN_eV": -0.08, "final-state_part_in_r²SCAN_eV": 0.27}], "in_r²SCAN": {"bader_charge_without_and_with_the_hole_e": [0.99, 1.12], "correction_for_the_hole's_images_already_included_eV": 1.95}}, {"line": "As 3d5/2", "atom": "As6", "which_is": "surface As bonded to 3 In, and to Mo of the species", "atoms_like_it_with_itself": 1, "bond_lengths_ang": {"In": [2.7, 2.74, 2.82], "species Mo": [2.45]}, "height_over_the_clean_face's_outermost_heavy_atom_ang": -0.4, "binding_energy_eV": {"r²SCAN": 45.9, "HSE06": 46.02, "PBEsol": 45.93}, "shifts": [{"from": "the substrate's own line", "eV": {"r²SCAN": 0.56, "HSE06": 0.63, "PBEsol": 0.48}, "initial-state_part_in_r²SCAN_eV": 0.39, "final-state_part_in_r²SCAN_eV": 0.17}], "in_r²SCAN": {"bader_charge_without_and_with_the_hole_e": [-0.74, -0.77], "correction_for_the_hole's_images_already_included_eV": 1.96}}, {"line": "In 3d5/2", "atom": "In7", "which_is": "surface In bonded to 3 As, and to O of the species", "atoms_like_it_with_itself": 2, "bond_lengths_ang": {"As": [2.61, 2.62, 2.64], "species O": [2.42]}, "height_over_the_clean_face's_outermost_heavy_atom_ang": -0.6, "binding_energy_eV": {"r²SCAN": 449.11, "HSE06": 449.08, "PBEsol": 448.99}, "shifts": [{"from": "the substrate's own line", "eV": {"r²SCAN": 0.09, "HSE06": 0.1, "PBEsol": 0.07}, "initial-state_part_in_r²SCAN_eV": -0.12, "final-state_part_in_r²SCAN_eV": 0.21}], "in_r²SCAN": {"bader_charge_without_and_with_the_hole_e": [0.86, 0.97], "correction_for_the_hole's_images_already_included_eV": 1.91}}], "agreement_of_the_functionals": {"shifts_whose_sign_they_agree_on": 6, "shifts_whose_sign_they_disagree_on": 0, "other_shifts_within_0.1_eV_of_zero_in_one_or_more": 1, "their_mean_span": "0.07 eV, or 4% of the shifts' mean size"}, "clean_face's_top_atoms'_binding_energies_in_r²SCAN_eV": ["As bonded to 3 In, 0.0 Å deep: 45.21", "In bonded to 3 As, 0.7 Å deep: 449.32"], "structure": {"about": "In Å, with z along the outward normal. The atoms with lines are numbered, and the rest of the species and the slab's nearest atoms follow.", "cell_ang": [[12.903, 0.0, 0.0], [0.0, 12.165, 0.0], [0.0, 0.0, 23.0]], "atoms": ["Mo1 0.00 0.00 0.00", "Cl2 -1.81 -4.65 0.45", "O3 1.40 0.93 -0.35", "Cl4 0.01 -0.80 2.09", "In5 -2.47 -3.39 -1.47", "As6 -0.07 -1.90 -1.55", "In7 2.04 2.84 -1.70", "O -1.40 0.94 -0.34", "In -2.13 2.85 -1.67", "As -4.38 -1.68 -1.09", "As -0.03 4.29 -1.08", "As 2.14 1.08 -3.64", "As -2.21 -5.01 -3.52", "As 4.22 4.19 -1.08", "In 2.34 -3.07 -1.88", "In -0.06 -0.32 -3.78", "As -2.25 1.09 -3.62"]}, "run_times": ["the ground state of a slab in VASP, in PBEsol and then r²SCAN, with its answer to a field (65 atoms): 934 s on 16 vCPUs (AMD EPYC).", "the ground state of a slab in VASP, in PBEsol and then r²SCAN and then HSE06 (65 atoms): 1,385 s on 16 vCPUs (AMD EPYC).", "a core hole of a slab in VASP, in PBEsol and then r²SCAN, 7 runs (65 atoms): 434 to 1,035 s each on 16 vCPUs (AMD EPYC).", "a core hole of a slab in VASP, in PBEsol and then r²SCAN and then HSE06, 7 runs (65 atoms): 970 to 2,097 s each on 16 vCPUs (AMD EPYC, Intel Xeon).", "a core hole of a slab in VASP, in r²SCAN (65 atoms): 709 s on 16 vCPUs (AMD EPYC).", "a core hole of a slab in VASP, in r²SCAN and then HSE06 (65 atoms): 2,100 s on 16 vCPUs (AMD EPYC)."]}